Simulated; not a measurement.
{"formula": "AcSBr", "space_group": "P2_1/c", "property": "electric field gradients and quadrupole couplings", "method": {"name": "r²SCAN+rVV10", "program": "dft", "known_error": "In our tests on 74 crystals, 83 quadrupole couplings of various elements lay typically 10% from the measured ones, and within 25% four times in five, though small ones can be far off."}, "notes": ["The gradients are for atoms at rest. Vzz is the tensor's principal value of largest size. A coupling is the size of eQVzz/h, for the isotope's tabulated quadrupole moment Q (Stone, IAEA, INDC(NDS)-0833, 2021).", "We haven't compared a gradient at Ac with measurement, so the known error doesn't cover it.", "The values leave out spin–orbit coupling.", "The remaining notes are on the crystal's structure and ground state.", "The gap in r²SCAN+rVV10 is typically 20 to 30% too narrow, by our tests."], "values": {"sites": {"Ac": {"Vzz_1e21_V_per_m2": -11.3, "asymmetry": 0.67}, "S": {"Vzz_1e21_V_per_m2": -1.09, "asymmetry": 0.32, "isotope": "33S", "quadrupole_coupling_size_MHz": 1.83, "highest_NQR_line_MHz": 0.932}, "Br": {"Vzz_1e21_V_per_m2": -7.29, "asymmetry": 0.68, "Vzz_axis": "at 74° to its shortest bond (to Ac)", "isotope": "79Br", "quadrupole_coupling_size_MHz": 54.4, "highest_NQR_line_MHz": 29.2}}}, "structure": {"cell": {"a": 7.373, "b": 7.382, "c": 7.174, "beta": 98.21}, "sites": [["Ac", "4e", 0.1888, 0.0299, 0.2853], ["S", "4e", 0.0438, 0.7427, 0.5062], ["Br", "4e", 0.4048, 0.0999, 0.724]], "relaxed_in": "r²SCAN+rVV10", "starting_structure": "a guess, made by putting other elements into another crystal's structure, and relaxing or resizing it with learned potentials"}, "ground_state": {"method": "r²SCAN+rVV10", "program": "dft", "energy_above_hull_meV_per_atom": 4, "magnetic_order": "none"}, "notes_on_the_results": {"notes": ["By Löwdin's projections, Br's p orbital along the axis of Vzz holds 1.83 electrons, and the two across it 1.76 each on average. These counts move charge from anions to cations, so they compare only between sites with like neighbours, and to about 0.03 electron. In our tests an imbalance of under 0.2 electron followed the gradient poorly."]}, "run_times": {"this_property": ["r²SCAN+rVV10 single point with electric field gradients (12 atoms, 96 k-points): 18 s on 16 vCPUs (Intel Xeon).", "r²SCAN+rVV10 single point (12 atoms, 96 k-points): 22 s on 16 vCPUs (Intel Xeon).", "Together these used 11 vCPU-minutes."]}}